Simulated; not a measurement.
{"material": "amorphous P₀.₇Al₀.₃O₁.₈₉N₀.₂₁ on GaN", "family": "amorphous insulators on GaN and silicon carbide", "design": {"channel": "GaN", "host": "P", "guest": "Al", "share": 0.3, "nitrogen": 0.1}, "what": "one periodic stack of amorphous P₀.₇Al₀.₃O₁.₈₉N₀.₂₁ and GaN(0001), with two interfaces", "formula": "Al12Ga120H18N129O81P27", "method": "Quenched from the melt with the learned potential PET-MAD, and partly relaxed in r²SCAN with the channel's inner planes held. The barriers use this stack's line-up, HSE06 edges for the channel, and dielectric-dependent PBE0 edges for the vibrating glass. The channel is two mirrored halves, whose backs are capped with hydrogen and face each other across a gap.", "check_against_measurements": {"summary": "Barriers for holes were compared with 18 photoemission values from three groups, mostly of simple oxides on GaN. A change of insulator within one group's values was 0.63 eV off, against 1.03 eV for predicting no change, but among the metal oxides alone it was hardly better than predicting no change. Barriers for electrons failed the same check (1.6 eV off, no better than no change), and oxynitrides, the interface's own dipole and the other properties are unchecked.", "properties": {"barrier for holes": {"bar": "missed, with an error in a change of 0.63 eV, where 0.5 was allowed and predicting no change gives 1.03", "least_change_taken_as_resolved": "0.65 eV"}}, "failed": {"barrier for electrons": "an error in a change of 1.63 eV, against a bar of 0.50 and 1.60 for predicting no change"}}, "known_limit": "Against 12 measured cases on GaN and SiC, ten of this method's conduction edges were within about 0.8 eV, as often high as low. MgO's was about 3 eV too low, and that of an oxide of Al and Ti 1.5 eV too high. So a change in the barrier for electrons between insulators was no better than predicting none.", "caveats": ["By our own rule, a cell is partly crystallised if its cations' strongest Bragg peak is over half a perfect crystal's. Glassy ones have 0.15 to 0.4 of it, and some lie between.", "The hybrid's gaps of these glasses can miss those of real films by about 2 eV either way. Silica's is 9.9 eV against a measured 8.9 (Afanas'ev and Stesmans, 2000), and MgO's barriers on GaN are 2.3 eV for holes and 0.1 for electrons, against a measured 1.2 and 2.8 (Supardan and colleagues, 2019)."], "quench_ps": 13.8, "partly_crystallised": false, "strongest_bragg_peak_of_the_cations": 0.242, "barriers_ev": {"electrons": 4.006, "holes": 1.626}, "r2scan_gap_at_one_k_point_ev": 1.283, "largest_force_left_ev_angstrom": 0.078, "structure_from_learned_potential": {"lattice_angstrom": [[9.567, 5.524, 0.0], [-9.567, 5.524, 0.0], [0.0, 0.0, 50.104]], "sites_fractional": [["Ga", 0.9945, 0.4997, 0.557], ["Ga", 0.1719, 0.8346, 0.5599], ["Ga", 0.006, 0.0034, 0.5608], ["Ga", 0.1646, 0.3305, 0.5589], ["Ga", 0.3228, 0.6622, 0.5605], ["Ga", 0.337, 0.1696, 0.5596], ["Ga", 0.499, 0.502, 0.558], ["Ga", 0.669, 0.8387, 0.5603], ["Ga", 0.4977, 0.0029, 0.5609], ["Ga", 0.6633, 0.3359, 0.5577], ["Ga", 0.8367, 0.6688, 0.5631], ["Ga", 0.835, 0.1715, 0.5592], ["N", 0.1629, 0.6649, 0.5463], ["N", 0.3348, 0.0017, 0.5464], ["N", 0.1694, 0.1683, 0.5469], ["N", 0.33, 0.5001, 0.5473], ["N", 0.4945, 0.8304, 0.549], ["N", 0.4998, 0.3384, 0.5456], ["N", 0.67, 0.6714, 0.5479], ["N", 0.838, 0.0037, 0.5477], ["N", 0.6673, 0.1696, 0.5469], ["N", 0.8302, 0.5035, 0.5462], ["N", 0.0027, 0.8355, 0.5486], ["N", 0.9999, 0.3341, 0.5464], ["Ga", 0.1667, 0.667, 0.5077], ["Ga", 0.3338, 0.0003, 0.508], ["Ga", 0.1672, 0.1664, 0.5081], ["Ga", 0.3327, 0.5001, 0.508], ["Ga", 0.4989, 0.8329, 0.5089], ["Ga", 0.4996, 0.3336, 0.5074], ["Ga", 0.6682, 0.6676, 0.5085], ["Ga", 0.8345, 0.0004, 0.5084], ["Ga", 0.6667, 0.1669, 0.508], ["Ga", 0.8327, 0.5013, 0.5077], ["Ga", 0.0001, 0.8333, 0.509], ["Ga", 0.9998, 0.333, 0.5076], ["N", 0.0, 0.5, 0.4954], ["N", 0.1667, 0.8333, 0.4954], ["N", 0.0, 0.0, 0.4954], ["N", 0.1667, 0.3333, 0.4954], ["N", 0.3333, 0.6667, 0.4954], ["N", 0.3333, 0.1667, 0.4954], ["N", 0.5, 0.5, 0.4954], ["N", 0.6667, 0.8333, 0.4954], ["N", 0.5, 0.0, 0.4954], ["N", 0.6667, 0.3333, 0.4954], ["N", 0.8333, 0.6667, 0.4954], ["N", 0.8333, 0.1667, 0.4954], ["Ga", 0.0, 0.5, 0.4563], ["Ga", 0.1667, 0.8333, 0.4563], ["Ga", 0.0, 0.0, 0.4563], ["Ga", 0.1667, 0.3333, 0.4563], ["Ga", 0.3333, 0.6667, 0.4563], ["Ga", 0.3333, 0.1667, 0.4563], ["Ga", 0.5, 0.5, 0.4563], ["Ga", 0.6667, 0.8333, 0.4563], ["Ga", 0.5, 0.0, 0.4563], ["Ga", 0.6667, 0.3333, 0.4563], ["Ga", 0.8333, 0.6667, 0.4563], ["Ga", 0.8333, 0.1667, 0.4563], ["N", 0.1667, 0.6667, 0.4435], ["N", 0.3333, 1.0, 0.4435], ["N", 0.1667, 0.1667, 0.4435], ["N", 0.3333, 0.5, 0.4435], ["N", 0.5, 0.8333, 0.4435], ["N", 0.5, 0.3333, 0.4435], ["N", 0.6667, 0.6667, 0.4435], ["N", 0.8333, 1.0, 0.4435], ["N", 0.6667, 0.1667, 0.4435], ["N", 0.8333, 0.5, 0.4435], ["N", 0.0, 0.8333, 0.4435], ["N", 1.0, 0.3333, 0.4435], ["Ga", 0.1667, 0.6667, 0.4045], ["Ga", 0.3333, 1.0, 0.4045], ["Ga", 0.1667, 0.1667, 0.4045], ["Ga", 0.3333, 0.5, 0.4045], ["Ga", 0.5, 0.8333, 0.4045], ["Ga", 0.5, 0.3333, 0.4045], ["Ga", 0.6667, 0.6667, 0.4045], ["Ga", 0.8333, 1.0, 0.4045], ["Ga", 0.6667, 0.1667, 0.4045], ["Ga", 0.8333, 0.5, 0.4045], ["Ga", 0.0, 0.8333, 0.4045], ["Ga", 1.0, 0.3333, 0.4045], ["N", 0.0, 0.5, 0.3917], ["N", 0.1667, 0.8333, 0.3917], ["N", 0.0, 0.0, 0.3917], ["N", 0.1667, 0.3333, 0.3917], ["N", 0.3333, 0.6667, 0.3917], ["N", 0.3333, 0.1667, 0.3917], ["N", 0.5, 0.5, 0.3917], ["N", 0.6667, 0.8333, 0.3917], ["N", 0.5, 0.0, 0.3917], ["N", 0.6667, 0.3333, 0.3917], ["N", 0.8333, 0.6667, 0.3917], ["N", 0.8333, 0.1667, 0.3917], ["Ga", 0.0, 0.5, 0.3526], ["Ga", 0.1667, 0.8333, 0.3526], ["Ga", 0.0, 0.0, 0.3526], ["Ga", 0.1667, 0.3333, 0.3526], ["Ga", 0.3333, 0.6667, 0.3526], ["Ga", 0.3333, 0.1667, 0.3526], ["Ga", 0.5, 0.5, 0.3526], ["Ga", 0.6667, 0.8333, 0.3526], ["Ga", 0.5, 0.0, 0.3526], ["Ga", 0.6667, 0.3333, 0.3526], ["Ga", 0.8333, 0.6667, 0.3526], ["Ga", 0.8333, 0.1667, 0.3526], ["N", 0.1667, 0.6667, 0.3399], ["N", 0.3333, 1.0, 0.3399], ["N", 0.1667, 0.1667, 0.3399], ["N", 0.3333, 0.5, 0.3399], ["N", 0.5, 0.8333, 0.3399], ["N", 0.5, 0.3333, 0.3399], ["N", 0.6667, 0.6667, 0.3399], ["N", 0.8333, 1.0, 0.3399], ["N", 0.6667, 0.1667, 0.3399], ["N", 0.8333, 0.5, 0.3399], ["N", 0.0, 0.8333, 0.3399], ["N", 1.0, 0.3333, 0.3399], ["H", 0.3333, 1.0, 0.3195], ["H", 0.1667, 0.1667, 0.3195], ["H", 0.3333, 0.5, 0.3195], ["H", 0.5, 0.8333, 0.3195], ["H", 0.6667, 0.6667, 0.3195], ["H", 0.6667, 0.1667, 0.3195], ["H", 0.8333, 0.5, 0.3195], ["H", 0.0, 0.8333, 0.3195], ["H", 1.0, 0.3333, 0.3195], ["Ga", 0.9946, 0.4911, 0.9987], ["Ga", 0.1664, 0.8289, 0.0014], ["Ga", 0.0074, 0.0038, 0.9974], ["Ga", 0.1731, 0.3351, 0.9998], ["Ga", 0.3328, 0.6629, 0.0039], ["Ga", 0.3286, 0.1617, 0.0007], ["Ga", 0.4988, 0.5014, 0.0003], ["Ga", 0.6691, 0.831, 0.0016], ["Ga", 0.5004, 0.9972, 0.0011], ["Ga", 0.6679, 0.336, 0.0016], ["Ga", 0.8378, 0.669, 0.9997], ["Ga", 0.8413, 0.164, 0.995], ["N", 0.1609, 0.6584, 0.0129], ["N", 0.3338, 0.9969, 0.0133], ["N", 0.1683, 0.169, 0.0135], ["N", 0.336, 0.5006, 0.0144], ["N", 0.502, 0.8321, 0.014], ["N", 0.4988, 0.3318, 0.013], ["N", 0.6691, 0.6627, 0.013], ["N", 0.8379, 0.0007, 0.0114], ["N", 0.6716, 0.1657, 0.0101], ["N", 0.836, 0.501, 0.0129], ["N", 0.0037, 0.8358, 0.0126], ["N", 0.0001, 0.3287, 0.0119], ["Ga", 0.1646, 0.6648, 0.0521], ["Ga", 0.3334, 0.0, 0.0521], ["Ga", 0.1664, 0.1669, 0.0518], ["Ga", 0.3334, 0.4989, 0.0527], ["Ga", 0.501, 0.8335, 0.0526], ["Ga", 0.4994, 0.3332, 0.0518], ["Ga", 0.6671, 0.6655, 0.0519], ["Ga", 0.8354, 0.0017, 0.0507], ["Ga", 0.6688, 0.1666, 0.0509], ["Ga", 0.8346, 0.5009, 0.0518], ["Ga", 0.0003, 0.8345, 0.0515], ["Ga", 0.9997, 0.3322, 0.0508], ["N", 0.0, 0.5, 0.0646], ["N", 0.1667, 0.8333, 0.0646], ["N", 0.0, 0.0, 0.0646], ["N", 0.1667, 0.3333, 0.0646], ["N", 0.3333, 0.6667, 0.0646], ["N", 0.3333, 0.1667, 0.0646], ["N", 0.5, 0.5, 0.0646], ["N", 0.6667, 0.8333, 0.0646], ["N", 0.5, 0.0, 0.0646], ["N", 0.6667, 0.3333, 0.0646], ["N", 0.8333, 0.6667, 0.0646], ["N", 0.8333, 0.1667, 0.0646], ["Ga", 0.0, 0.5, 0.1037], ["Ga", 0.1667, 0.8333, 0.1037], ["Ga", 0.0, 0.0, 0.1037], ["Ga", 0.1667, 0.3333, 0.1037], ["Ga", 0.3333, 0.6667, 0.1037], ["Ga", 0.3333, 0.1667, 0.1037], ["Ga", 0.5, 0.5, 0.1037], ["Ga", 0.6667, 0.8333, 0.1037], ["Ga", 0.5, 0.0, 0.1037], ["Ga", 0.6667, 0.3333, 0.1037], ["Ga", 0.8333, 0.6667, 0.1037], ["Ga", 0.8333, 0.1667, 0.1037], ["N", 0.1667, 0.6667, 0.1164], ["N", 0.3333, 1.0, 0.1164], ["N", 0.1667, 0.1667, 0.1164], ["N", 0.3333, 0.5, 0.1164], ["N", 0.5, 0.8333, 0.1164], ["N", 0.5, 0.3333, 0.1164], ["N", 0.6667, 0.6667, 0.1164], ["N", 0.8333, 1.0, 0.1164], ["N", 0.6667, 0.1667, 0.1164], ["N", 0.8333, 0.5, 0.1164], ["N", 0.0, 0.8333, 0.1164], ["N", 1.0, 0.3333, 0.1164], ["Ga", 0.1667, 0.6667, 0.1555], ["Ga", 0.3333, 1.0, 0.1555], ["Ga", 0.1667, 0.1667, 0.1555], ["Ga", 0.3333, 0.5, 0.1555], ["Ga", 0.5, 0.8333, 0.1555], ["Ga", 0.5, 0.3333, 0.1555], ["Ga", 0.6667, 0.6667, 0.1555], ["Ga", 0.8333, 1.0, 0.1555], ["Ga", 0.6667, 0.1667, 0.1555], ["Ga", 0.8333, 0.5, 0.1555], ["Ga", 0.0, 0.8333, 0.1555], ["Ga", 1.0, 0.3333, 0.1555], ["N", 0.0, 0.5, 0.1683], ["N", 0.1667, 0.8333, 0.1683], ["N", 0.0, 0.0, 0.1683], ["N", 0.1667, 0.3333, 0.1683], ["N", 0.3333, 0.6667, 0.1683], ["N", 0.3333, 0.1667, 0.1683], ["N", 0.5, 0.5, 0.1683], ["N", 0.6667, 0.8333, 0.1683], ["N", 0.5, 0.0, 0.1683], ["N", 0.6667, 0.3333, 0.1683], ["N", 0.8333, 0.6667, 0.1683], ["N", 0.8333, 0.1667, 0.1683], ["Ga", 0.0, 0.5, 0.2073], ["Ga", 0.1667, 0.8333, 0.2073], ["Ga", 0.0, 0.0, 0.2073], ["Ga", 0.1667, 0.3333, 0.2073], ["Ga", 0.3333, 0.6667, 0.2073], ["Ga", 0.3333, 0.1667, 0.2073], ["Ga", 0.5, 0.5, 0.2073], ["Ga", 0.6667, 0.8333, 0.2073], ["Ga", 0.5, 0.0, 0.2073], ["Ga", 0.6667, 0.3333, 0.2073], ["Ga", 0.8333, 0.6667, 0.2073], ["Ga", 0.8333, 0.1667, 0.2073], ["N", 0.1667, 0.6667, 0.2201], ["N", 0.3333, 1.0, 0.2201], ["N", 0.1667, 0.1667, 0.2201], ["N", 0.3333, 0.5, 0.2201], ["N", 0.5, 0.8333, 0.2201], ["N", 0.5, 0.3333, 0.2201], ["N", 0.6667, 0.6667, 0.2201], ["N", 0.8333, 1.0, 0.2201], ["N", 0.6667, 0.1667, 0.2201], ["N", 0.8333, 0.5, 0.2201], ["N", 0.0, 0.8333, 0.2201], ["N", 1.0, 0.3333, 0.2201], ["H", 0.3333, 1.0, 0.2405], ["H", 0.1667, 0.1667, 0.2405], ["H", 0.3333, 0.5, 0.2405], ["H", 0.5, 0.8333, 0.2405], ["H", 0.6667, 0.6667, 0.2405], ["H", 0.6667, 0.1667, 0.2405], ["H", 0.8333, 0.5, 0.2405], ["H", 0.0, 0.8333, 0.2405], ["H", 1.0, 0.3333, 0.2405], ["N", 0.8843, 0.5759, 0.9207], ["P", 0.6714, 0.9606, 0.7136], ["P", 0.6771, 0.3942, 0.6232], ["O", 0.4757, 0.5054, 0.5957], ["P", 0.2562, 0.8176, 0.6224], ["Al", 0.4871, 0.3322, 0.9552], ["O", 0.8373, 0.4779, 0.6323], ["N", 0.8379, 0.1703, 0.5998], ["O", 0.4397, 0.4858, 0.6751], ["Al", 0.8456, 0.1118, 0.9236], ["P", 0.3535, 0.9302, 0.9071], ["O", 0.423, 0.2723, 0.7957], ["O", 0.1925, 0.384, 0.9646], ["O", 0.6761, 0.901, 0.5955], ["N", 0.7485, 0.7088, 0.9263], ["N", 0.0633, 0.2569, 0.8131], ["O", 0.9828, 0.1289, 0.6354], ["O", 0.2571, 0.5145, 0.8204], ["O", 0.6806, 0.8102, 0.9664], ["P", 0.3392, 0.8133, 0.9559], ["Al", 0.5917, 0.3719, 0.8675], ["O", 0.6213, 0.2321, 0.8739], ["P", 0.8767, 0.9737, 0.7547], ["P", 0.9754, 0.5922, 0.613], ["O", 0.7316, 0.9309, 0.9235], ["O", 0.1131, 0.9695, 0.6952], ["N", 0.1313, 0.3173, 0.5975], ["O", 0.9369, 0.4372, 0.8866], ["O", 0.3405, 0.0114, 0.717], ["O", 0.7618, 0.5132, 0.8746], ["P", 0.4443, 0.3763, 0.8166], ["O", 0.5688, 0.0536, 0.5959], ["O", 0.3386, 0.8042, 0.9244], ["N", 0.9499, 0.1202, 0.7684], ["P", 0.8901, 0.7194, 0.9343], ["N", 0.5626, 0.9952, 0.7254], ["P", 0.9846, 0.235, 0.6154], ["O", 0.3506, 0.4311, 0.911], ["O", 0.1591, 0.1033, 0.7909], ["O", 0.9511, 0.4393, 0.9619], ["P", 0.6796, 0.0269, 0.6086], ["O", 0.9827, 0.4852, 0.5939], ["O", 0.9893, 0.9033, 0.6417], ["O", 0.8922, 0.6782, 0.9644], ["Al", 0.1019, 0.4339, 0.8929], ["O", 0.0266, 0.8503, 0.9264], ["O", 0.5914, 0.4414, 0.7144], ["Al", 0.168, 0.0354, 0.9386], ["O", 0.1351, 0.3617, 0.8609], ["O", 0.6617, 0.0087, 0.6384], ["O", 0.1178, 0.4421, 0.7425], ["O", 0.1968, 0.0898, 0.7405], ["O", 0.3348, 0.5721, 0.7717], ["O", 0.2218, 0.3122, 0.7688], ["O", 0.3355, 0.6785, 0.9656], ["P", 0.2448, 0.446, 0.7508], ["P", 0.2285, 0.0706, 0.7113], ["O", 0.7241, 0.7028, 0.5995], ["P", 0.8976, 0.5503, 0.8894], ["O", 0.4747, 0.5194, 0.8039], ["O", 0.3072, 0.329, 0.8333], ["O", 0.8794, 0.1783, 0.958], ["Al", 0.3663, 0.1369, 0.6254], ["P", 0.4227, 0.586, 0.6578], ["O", 0.0472, 0.0289, 0.5968], ["O", 0.7303, 0.3667, 0.7457], ["O", 0.2087, 0.8156, 0.9649], ["Al", 0.515, 0.8906, 0.6598], ["O", 0.3433, 0.1692, 0.9643], ["O", 0.4213, 0.7033, 0.672], ["O", 0.2787, 0.9577, 0.6327], ["P", 0.1781, 0.3584, 0.8328], ["O", 0.4141, 0.3069, 0.8769], ["P", 0.657, 0.1706, 0.8974], ["O", 0.6814, 0.3933, 0.5932], ["Al", 0.0483, 0.3601, 0.9456], ["Al", 0.3082, 0.1928, 0.767], ["O", 0.4734, 0.0048, 0.6773], ["P", 0.6018, 0.3303, 0.7317], ["P", 0.0808, 0.183, 0.7877], ["O", 0.3843, 0.8123, 0.6326], ["O", 0.4876, 0.3129, 0.9211], ["P", 0.1701, 0.7186, 0.8648], ["O", 0.4729, 0.9454, 0.9642], ["O", 0.2163, 0.1497, 0.6347], ["O", 0.6599, 0.3726, 0.9651], ["O", 0.5121, 0.0244, 0.9026], ["O", 0.394, 0.1828, 0.5929], ["O", 0.4639, 0.4753, 0.9637], ["O", 0.936, 0.6799, 0.5954], ["P", 0.599, 0.5978, 0.6137], ["O", 0.5705, 0.2586, 0.6362], ["O", 0.5094, 0.693, 0.9293], ["P", 0.3609, 0.3018, 0.9055], ["O", 0.656, 0.9143, 0.685], ["O", 0.3511, 0.4564, 0.7302], ["O", 0.2805, 0.8691, 0.8805], ["O", 0.7586, 0.1215, 0.8924], ["O", 0.1815, 0.7513, 0.8366], ["O", 0.2003, 0.6118, 0.8766], ["P", 0.3882, 0.6017, 0.8014], ["P", 0.1908, 0.4603, 0.6155], ["N", 0.1095, 0.6803, 0.6303], ["O", 0.043, 0.3813, 0.6324], ["O", 0.2216, 0.1725, 0.9129], ["O", 0.02, 0.6901, 0.8768], ["O", 0.544, 0.6608, 0.6361], ["O", 0.7045, 0.2619, 0.9226], ["O", 0.4714, 0.7481, 0.8076], ["O", 0.0545, 0.0298, 0.963], ["O", 0.2887, 0.4855, 0.6402], ["O", 0.8751, 0.8477, 0.7635], ["Al", 0.8043, 0.4194, 0.9432], ["O", 0.5763, 0.2167, 0.7066], ["P", 0.6652, 0.7824, 0.9359], ["P", 0.0643, 0.0359, 0.6279], ["P", 0.4872, 0.0548, 0.7062], ["O", 0.2638, 0.585, 0.5976], ["O", 0.2994, 0.0046, 0.9229], ["O", 0.0015, 0.2666, 0.9141], ["O", 0.3184, 0.2176, 0.6983], ["Al", 0.3456, 0.527, 0.9402], ["O", 0.1792, 0.5074, 0.925], ["Al", 0.4212, 0.395, 0.7057], ["N", 0.7927, 0.9643, 0.7286], ["O", 0.2682, 0.8311, 0.5909], ["O", 0.5654, 0.4049, 0.8342], ["O", 0.4615, 0.257, 0.747], ["O", 0.6276, 0.5005, 0.6325]]}, "structure_after_r2scan": {"lattice_angstrom": [[9.567, 5.524, 0.0], [-9.567, 5.524, 0.0], [0.0, 0.0, 50.104]], "sites_fractional": [["Ga", 0.9932, 0.4964, 0.5572], ["Ga", 0.1709, 0.8302, 0.56], ["Ga", 0.0063, 0.0009, 0.5609], ["Ga", 0.1646, 0.3286, 0.5591], ["Ga", 0.3215, 0.6615, 0.5611], ["Ga", 0.3369, 0.1668, 0.5598], ["Ga", 0.4983, 0.5004, 0.5583], ["Ga", 0.6681, 0.8362, 0.5603], ["Ga", 0.497, 1.0, 0.5614], ["Ga", 0.662, 0.3331, 0.5577], ["Ga", 0.8364, 0.6662, 0.5634], ["Ga", 0.8342, 0.1686, 0.56], ["N", 0.1611, 0.6609, 0.5461], ["N", 0.3341, 0.9984, 0.5466], ["N", 0.1696, 0.1665, 0.547], ["N", 0.3297, 0.499, 0.5474], ["N", 0.4943, 0.8286, 0.549], ["N", 0.4992, 0.3368, 0.5457], ["N", 0.6698, 0.6695, 0.5482], ["N", 0.8379, 0.0019, 0.5479], ["N", 0.667, 0.1671, 0.5473], ["N", 0.8292, 0.501, 0.5462], ["N", 0.0024, 0.8331, 0.5486], ["N", 0.9986, 0.3307, 0.5466], ["Ga", 0.1666, 0.6665, 0.5077], ["Ga", 0.3338, 0.9999, 0.5082], ["Ga", 0.1673, 0.1664, 0.5082], ["Ga", 0.3326, 0.5001, 0.5082], ["Ga", 0.4987, 0.8326, 0.509], ["Ga", 0.4996, 0.3336, 0.5075], ["Ga", 0.6682, 0.6674, 0.5087], ["Ga", 0.8346, 0.0004, 0.5086], ["Ga", 0.6667, 0.1666, 0.5082], ["Ga", 0.8326, 0.5011, 0.5078], ["Ga", 0.0001, 0.833, 0.509], ["Ga", 0.9996, 0.3326, 0.5078], ["N", 0.0, 0.5, 0.4954], ["N", 0.1667, 0.8333, 0.4954], ["N", 0.0, 0.0, 0.4954], ["N", 0.1667, 0.3333, 0.4954], ["N", 0.3333, 0.6667, 0.4954], ["N", 0.3333, 0.1667, 0.4954], ["N", 0.5, 0.5, 0.4954], ["N", 0.6667, 0.8333, 0.4954], ["N", 0.5, 0.0, 0.4954], ["N", 0.6667, 0.3333, 0.4954], ["N", 0.8333, 0.6667, 0.4954], ["N", 0.8333, 0.1667, 0.4954], ["Ga", 0.0, 0.5, 0.4563], ["Ga", 0.1667, 0.8333, 0.4563], ["Ga", 0.0, 0.0, 0.4563], ["Ga", 0.1667, 0.3333, 0.4563], ["Ga", 0.3333, 0.6667, 0.4563], ["Ga", 0.3333, 0.1667, 0.4563], ["Ga", 0.5, 0.5, 0.4563], ["Ga", 0.6667, 0.8333, 0.4563], ["Ga", 0.5, 0.0, 0.4563], ["Ga", 0.6667, 0.3333, 0.4563], ["Ga", 0.8333, 0.6667, 0.4563], ["Ga", 0.8333, 0.1667, 0.4563], ["N", 0.1667, 0.6667, 0.4435], ["N", 0.3333, 1.0, 0.4435], ["N", 0.1667, 0.1667, 0.4435], ["N", 0.3333, 0.5, 0.4435], ["N", 0.5, 0.8333, 0.4435], ["N", 0.5, 0.3333, 0.4435], ["N", 0.6667, 0.6667, 0.4435], ["N", 0.8333, 1.0, 0.4435], ["N", 0.6667, 0.1667, 0.4435], ["N", 0.8333, 0.5, 0.4435], ["N", 0.0, 0.8333, 0.4435], ["N", 1.0, 0.3333, 0.4435], ["Ga", 0.1667, 0.6667, 0.4045], ["Ga", 0.3333, 1.0, 0.4045], ["Ga", 0.1667, 0.1667, 0.4045], ["Ga", 0.3333, 0.5, 0.4045], ["Ga", 0.5, 0.8333, 0.4045], ["Ga", 0.5, 0.3333, 0.4045], ["Ga", 0.6667, 0.6667, 0.4045], ["Ga", 0.8333, 1.0, 0.4045], ["Ga", 0.6667, 0.1667, 0.4045], ["Ga", 0.8333, 0.5, 0.4045], ["Ga", 0.0, 0.8333, 0.4045], ["Ga", 1.0, 0.3333, 0.4045], ["N", 0.0, 0.5, 0.3917], ["N", 0.1667, 0.8333, 0.3917], ["N", 0.0, 0.0, 0.3917], ["N", 0.1667, 0.3333, 0.3917], ["N", 0.3333, 0.6667, 0.3917], ["N", 0.3333, 0.1667, 0.3917], ["N", 0.5, 0.5, 0.3917], ["N", 0.6667, 0.8333, 0.3917], ["N", 0.5, 0.0, 0.3917], ["N", 0.6667, 0.3333, 0.3917], ["N", 0.8333, 0.6667, 0.3917], ["N", 0.8333, 0.1667, 0.3917], ["Ga", 0.0, 0.5, 0.3526], ["Ga", 0.1667, 0.8333, 0.3526], ["Ga", 0.0, 0.0, 0.3526], ["Ga", 0.1667, 0.3333, 0.3526], ["Ga", 0.3333, 0.6667, 0.3526], ["Ga", 0.3333, 0.1667, 0.3526], ["Ga", 0.5, 0.5, 0.3526], ["Ga", 0.6667, 0.8333, 0.3526], ["Ga", 0.5, 0.0, 0.3526], ["Ga", 0.6667, 0.3333, 0.3526], ["Ga", 0.8333, 0.6667, 0.3526], ["Ga", 0.8333, 0.1667, 0.3526], ["N", 0.1667, 0.6667, 0.3399], ["N", 0.3333, 1.0, 0.3399], ["N", 0.1667, 0.1667, 0.3399], ["N", 0.3333, 0.5, 0.3399], ["N", 0.5, 0.8333, 0.3399], ["N", 0.5, 0.3333, 0.3399], ["N", 0.6667, 0.6667, 0.3399], ["N", 0.8333, 1.0, 0.3399], ["N", 0.6667, 0.1667, 0.3399], ["N", 0.8333, 0.5, 0.3399], ["N", 0.0, 0.8333, 0.3399], ["N", 1.0, 0.3333, 0.3399], ["H", 0.3333, 1.0, 0.3195], ["H", 0.1667, 0.1667, 0.3195], ["H", 0.3333, 0.5, 0.3195], ["H", 0.5, 0.8333, 0.3195], ["H", 0.6667, 0.6667, 0.3195], ["H", 0.6667, 0.1667, 0.3195], ["H", 0.8333, 0.5, 0.3195], ["H", 0.0, 0.8333, 0.3195], ["H", 1.0, 0.3333, 0.3195], ["Ga", 0.9935, 0.4923, 0.9985], ["Ga", 0.166, 0.8302, 0.0015], ["Ga", 0.0077, 0.0056, 0.9974], ["Ga", 0.1719, 0.3364, 0.9997], ["Ga", 0.3322, 0.6643, 0.0037], ["Ga", 0.3295, 0.1642, 0.001], ["Ga", 0.4983, 0.5032, 0.0], ["Ga", 0.6685, 0.8323, 0.0015], ["Ga", 0.4989, 0.9979, 0.001], ["Ga", 0.6665, 0.3377, 0.0013], ["Ga", 0.837, 0.6706, 0.9996], ["Ga", 0.8397, 0.1653, 0.9952], ["N", 0.1605, 0.6594, 0.013], ["N", 0.3331, 0.9978, 0.0134], ["N", 0.1679, 0.1705, 0.0134], ["N", 0.3353, 0.5019, 0.0143], ["N", 0.5014, 0.8332, 0.0139], ["N", 0.4992, 0.3348, 0.0134], ["N", 0.6689, 0.6644, 0.013], ["N", 0.8373, 0.0016, 0.0113], ["N", 0.67, 0.1671, 0.01], ["N", 0.8354, 0.5026, 0.0128], ["N", 0.0032, 0.8368, 0.0124], ["N", 0.999, 0.3301, 0.0119], ["Ga", 0.1644, 0.6648, 0.052], ["Ga", 0.3333, 0.0002, 0.0521], ["Ga", 0.1663, 0.1672, 0.0517], ["Ga", 0.3334, 0.4991, 0.0525], ["Ga", 0.5008, 0.8336, 0.0525], ["Ga", 0.4995, 0.3337, 0.0519], ["Ga", 0.667, 0.6656, 0.0518], ["Ga", 0.8353, 0.0018, 0.0507], ["Ga", 0.6685, 0.1669, 0.0507], ["Ga", 0.8344, 0.5011, 0.0516], ["Ga", 0.0001, 0.8346, 0.0514], ["Ga", 0.9996, 0.3325, 0.0508], ["N", 0.0, 0.5, 0.0646], ["N", 0.1667, 0.8333, 0.0646], ["N", 0.0, 0.0, 0.0646], ["N", 0.1667, 0.3333, 0.0646], ["N", 0.3333, 0.6667, 0.0646], ["N", 0.3333, 0.1667, 0.0646], ["N", 0.5, 0.5, 0.0646], ["N", 0.6667, 0.8333, 0.0646], ["N", 0.5, 0.0, 0.0646], ["N", 0.6667, 0.3333, 0.0646], ["N", 0.8333, 0.6667, 0.0646], ["N", 0.8333, 0.1667, 0.0646], ["Ga", 0.0, 0.5, 0.1037], ["Ga", 0.1667, 0.8333, 0.1037], ["Ga", 0.0, 0.0, 0.1037], ["Ga", 0.1667, 0.3333, 0.1037], ["Ga", 0.3333, 0.6667, 0.1037], ["Ga", 0.3333, 0.1667, 0.1037], ["Ga", 0.5, 0.5, 0.1037], ["Ga", 0.6667, 0.8333, 0.1037], ["Ga", 0.5, 0.0, 0.1037], ["Ga", 0.6667, 0.3333, 0.1037], ["Ga", 0.8333, 0.6667, 0.1037], ["Ga", 0.8333, 0.1667, 0.1037], ["N", 0.1667, 0.6667, 0.1164], ["N", 0.3333, 1.0, 0.1164], ["N", 0.1667, 0.1667, 0.1164], ["N", 0.3333, 0.5, 0.1164], ["N", 0.5, 0.8333, 0.1164], ["N", 0.5, 0.3333, 0.1164], ["N", 0.6667, 0.6667, 0.1164], ["N", 0.8333, 1.0, 0.1164], ["N", 0.6667, 0.1667, 0.1164], ["N", 0.8333, 0.5, 0.1164], ["N", 0.0, 0.8333, 0.1164], ["N", 1.0, 0.3333, 0.1164], ["Ga", 0.1667, 0.6667, 0.1555], ["Ga", 0.3333, 1.0, 0.1555], ["Ga", 0.1667, 0.1667, 0.1555], ["Ga", 0.3333, 0.5, 0.1555], ["Ga", 0.5, 0.8333, 0.1555], ["Ga", 0.5, 0.3333, 0.1555], ["Ga", 0.6667, 0.6667, 0.1555], ["Ga", 0.8333, 1.0, 0.1555], ["Ga", 0.6667, 0.1667, 0.1555], ["Ga", 0.8333, 0.5, 0.1555], ["Ga", 0.0, 0.8333, 0.1555], ["Ga", 1.0, 0.3333, 0.1555], ["N", 0.0, 0.5, 0.1683], ["N", 0.1667, 0.8333, 0.1683], ["N", 0.0, 0.0, 0.1683], ["N", 0.1667, 0.3333, 0.1683], ["N", 0.3333, 0.6667, 0.1683], ["N", 0.3333, 0.1667, 0.1683], ["N", 0.5, 0.5, 0.1683], ["N", 0.6667, 0.8333, 0.1683], ["N", 0.5, 0.0, 0.1683], ["N", 0.6667, 0.3333, 0.1683], ["N", 0.8333, 0.6667, 0.1683], ["N", 0.8333, 0.1667, 0.1683], ["Ga", 0.0, 0.5, 0.2073], ["Ga", 0.1667, 0.8333, 0.2073], ["Ga", 0.0, 0.0, 0.2073], ["Ga", 0.1667, 0.3333, 0.2073], ["Ga", 0.3333, 0.6667, 0.2073], ["Ga", 0.3333, 0.1667, 0.2073], ["Ga", 0.5, 0.5, 0.2073], ["Ga", 0.6667, 0.8333, 0.2073], ["Ga", 0.5, 0.0, 0.2073], ["Ga", 0.6667, 0.3333, 0.2073], ["Ga", 0.8333, 0.6667, 0.2073], ["Ga", 0.8333, 0.1667, 0.2073], ["N", 0.1667, 0.6667, 0.2201], ["N", 0.3333, 1.0, 0.2201], ["N", 0.1667, 0.1667, 0.2201], ["N", 0.3333, 0.5, 0.2201], ["N", 0.5, 0.8333, 0.2201], ["N", 0.5, 0.3333, 0.2201], ["N", 0.6667, 0.6667, 0.2201], ["N", 0.8333, 1.0, 0.2201], ["N", 0.6667, 0.1667, 0.2201], ["N", 0.8333, 0.5, 0.2201], ["N", 0.0, 0.8333, 0.2201], ["N", 1.0, 0.3333, 0.2201], ["H", 0.3333, 1.0, 0.2405], ["H", 0.1667, 0.1667, 0.2405], ["H", 0.3333, 0.5, 0.2405], ["H", 0.5, 0.8333, 0.2405], ["H", 0.6667, 0.6667, 0.2405], ["H", 0.6667, 0.1667, 0.2405], ["H", 0.8333, 0.5, 0.2405], ["H", 0.0, 0.8333, 0.2405], ["H", 1.0, 0.3333, 0.2405], ["N", 0.8751, 0.5776, 0.9201], ["P", 0.6162, 0.95, 0.718], ["P", 0.6775, 0.3847, 0.6233], ["O", 0.4754, 0.4996, 0.5959], ["P", 0.2571, 0.8066, 0.6215], ["Al", 0.4845, 0.3354, 0.9549], ["O", 0.8378, 0.4745, 0.6322], ["N", 0.8382, 0.1574, 0.6007], ["O", 0.4321, 0.4755, 0.6766], ["Al", 0.8356, 0.1147, 0.9237], ["P", 0.3445, 0.9322, 0.9075], ["O", 0.4005, 0.2647, 0.7959], ["O", 0.1875, 0.3857, 0.9646], ["O", 0.6753, 0.8877, 0.5961], ["N", 0.7377, 0.709, 0.9258], ["N", 0.0505, 0.2566, 0.814], ["O", 0.9884, 0.1202, 0.6358], ["O", 0.244, 0.5141, 0.8226], ["O", 0.6642, 0.8025, 0.9664], ["P", 0.3344, 0.8134, 0.9559], ["Al", 0.5837, 0.374, 0.8665], ["O", 0.6149, 0.2358, 0.8737], ["P", 0.8079, 0.9623, 0.7634], ["P", 0.9752, 0.5842, 0.6128], ["O", 0.724, 0.9338, 0.9246], ["O", 0.0472, 0.9782, 0.6978], ["N", 0.1313, 0.3094, 0.5977], ["O", 0.9269, 0.4386, 0.8863], ["O", 0.2753, 0.9839, 0.7086], ["O", 0.7526, 0.5156, 0.8739], ["P", 0.4267, 0.3724, 0.8164], ["O", 0.5702, 0.0425, 0.5965], ["O", 0.3334, 0.8062, 0.9243], ["N", 0.9244, 0.1097, 0.7714], ["P", 0.8788, 0.7192, 0.9338], ["N", 0.4859, 0.9623, 0.7252], ["P", 0.9862, 0.2247, 0.616], ["O", 0.3438, 0.4297, 0.9115], ["O", 0.1337, 0.0903, 0.793], ["O", 0.947, 0.4421, 0.9617], ["P", 0.679, 0.0137, 0.6094], ["O", 0.9792, 0.4744, 0.5939], ["O", 0.9987, 0.895, 0.6409], ["O", 0.8841, 0.6813, 0.9639], ["Al", 0.0918, 0.4364, 0.893], ["O", 0.014, 0.8509, 0.9254], ["O", 0.5553, 0.4138, 0.7188], ["Al", 0.1497, 0.0295, 0.9364], ["O", 0.1229, 0.3588, 0.8621], ["O", 0.6586, 0.994, 0.6392], ["O", 0.0845, 0.416, 0.742], ["O", 0.1662, 0.0616, 0.7429], ["O", 0.2914, 0.5521, 0.7731], ["O", 0.1948, 0.2937, 0.7685], ["O", 0.3313, 0.6783, 0.9654], ["P", 0.2139, 0.4288, 0.7514], ["P", 0.1769, 0.0591, 0.7124], ["O", 0.7268, 0.6888, 0.6012], ["P", 0.8881, 0.5521, 0.8887], ["O", 0.4507, 0.5113, 0.8026], ["O", 0.2933, 0.3264, 0.8343], ["O", 0.8741, 0.18, 0.9583], ["Al", 0.3718, 0.1279, 0.6249], ["P", 0.4207, 0.5768, 0.6586], ["O", 0.0551, 0.0261, 0.5966], ["O", 0.6946, 0.3121, 0.7421], ["O", 0.2034, 0.8138, 0.9651], ["Al", 0.5079, 0.8828, 0.6605], ["O", 0.3473, 0.1749, 0.9652], ["O", 0.4221, 0.6965, 0.6724], ["O", 0.2774, 0.9475, 0.6304], ["P", 0.1654, 0.357, 0.8339], ["O", 0.4079, 0.3095, 0.8767], ["P", 0.6493, 0.1736, 0.8972], ["O", 0.6831, 0.3883, 0.5933], ["Al", 0.0429, 0.3613, 0.9455], ["Al", 0.2803, 0.1667, 0.7688], ["O", 0.4382, 0.9821, 0.6747], ["P", 0.5627, 0.2903, 0.7317], ["P", 0.0602, 0.1742, 0.7892], ["O", 0.384, 0.8014, 0.6322], ["O", 0.4794, 0.3099, 0.921], ["P", 0.1619, 0.722, 0.8647], ["O", 0.4677, 0.945, 0.9644], ["O", 0.2236, 0.1432, 0.6347], ["O", 0.6577, 0.3774, 0.965], ["O", 0.502, 0.0306, 0.903], ["O", 0.4008, 0.1765, 0.5925], ["O", 0.4608, 0.4781, 0.9636], ["O", 0.9428, 0.6754, 0.5946], ["P", 0.5979, 0.5858, 0.6146], ["O", 0.5754, 0.246, 0.6359], ["O", 0.5003, 0.6946, 0.9284], ["P", 0.3543, 0.3014, 0.9053], ["O", 0.6354, 0.9215, 0.6894], ["O", 0.3301, 0.4538, 0.7318], ["O", 0.2703, 0.8713, 0.881], ["O", 0.7473, 0.1201, 0.8924], ["O", 0.1771, 0.7575, 0.8366], ["O", 0.1904, 0.6143, 0.8766], ["P", 0.3648, 0.5942, 0.8011], ["P", 0.1895, 0.4514, 0.6159], ["N", 0.1106, 0.6704, 0.6299], ["O", 0.0417, 0.3705, 0.6329], ["O", 0.2136, 0.1712, 0.9118], ["O", 0.0102, 0.6919, 0.8761], ["O", 0.5439, 0.648, 0.6373], ["O", 0.6995, 0.2647, 0.9224], ["O", 0.4499, 0.7424, 0.8052], ["O", 0.052, 0.0322, 0.9628], ["O", 0.2868, 0.4793, 0.6408], ["O", 0.769, 0.8296, 0.7761], ["Al", 0.8002, 0.4224, 0.9429], ["O", 0.5202, 0.1888, 0.7039], ["P", 0.655, 0.7828, 0.9358], ["P", 0.0712, 0.0296, 0.6278], ["P", 0.4286, 0.0272, 0.7031], ["O", 0.2617, 0.5749, 0.5978], ["O", 0.288, 0.002, 0.9241], ["O", 0.9912, 0.2689, 0.9142], ["O", 0.2732, 0.2106, 0.7019], ["Al", 0.3391, 0.5289, 0.9399], ["O", 0.173, 0.5086, 0.9248], ["Al", 0.3934, 0.384, 0.7079], ["N", 0.7225, 0.9641, 0.7386], ["O", 0.2708, 0.8172, 0.5899], ["O", 0.5515, 0.4058, 0.8334], ["O", 0.4301, 0.2114, 0.7488], ["O", 0.6188, 0.4822, 0.6331]]}, "definitions": "The barrier for holes is the channel's valence edge less the insulator's, and that for electrons is the insulator's conduction edge less the channel's. By our own rule, the glass's valence edge passes over one filled level for every 20 anions, which in oxides usually puts it 0.2 to 0.7 eV under the highest, and with nitrogen can put it further. Its conduction edge passes over up to as many empty levels that are spread over fewer than ten atoms.", "run_times": ["r²SCAN and HSE06 on the channel's crystal (4 atoms): 11 s on 16 vCPUs (Intel Xeon).", "melt, quench and vibrations of the glass with PET-MAD, 6 runs (115 atoms): 2,395 to 2,851 s each on 4 vCPUs (AMD EPYC).", "r²SCAN relaxation of the glass in the DFT code, 5 runs (115 atoms): 349 to 838 s each on 16 vCPUs (Intel Xeon).", "levels of the glass in the DFT code, once with HSE06 and twice with dielectric-dependent PBE0, 5 runs (115 atoms): 348 to 466 s each on 16 vCPUs (Intel Xeon).", "r²SCAN relaxation of the glass in the DFT code, with no result: 1,314 s on 16 vCPUs (Intel Xeon).", "melt and quench of the insulator on the channel with PET-MAD, 10 runs (297 atoms): 1,341 to 1,916 s each on 16 vCPUs (AMD EPYC).", "r²SCAN relaxation of the stack in the DFT code, 10 runs (387 atoms): 606 to 2,445 s each on 16 vCPUs (Intel Xeon)."]}